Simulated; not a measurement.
{"formula": "MgZnSi2P4", "space_group": "I-4", "property": "core-level shift in X-ray photoemission", "of": {"line": "Zn 2p", "reference": "zinc, in space group 194"}, "method": {"name": "r²SCAN without spin–orbit coupling, with a core electron taken out of one atom in a supercell of 64 atoms, and the valence electrons relaxed (ΔSCF). Our own script subtracts the reference crystal's result", "program": "VASP 6.6.1, with our DFT code and pydefect 0.10.1 for a charged supercell's images", "known_error": "In our tests on 31 lines of mostly covalent crystals with a gap and no oxygen or halogen, it missed the measured shifts by 0.3 eV on average, usually too high, and by about 0.9 in diamond, AlN and ZnS, while in ionic oxides most shifts were about 1 eV too high."}, "notes": ["The hole leaves the supercell charged. The screening part includes a correction of +0.22 eV for its periodic images, with the electrons' permittivity of 8.6 to 8.7 that our DFT code gives in r²SCAN.", "Counted from the valence band's top, as the known error's measurements of such crystals are too, a shift tells as much of that top as of the atom's charge. Counted from the Fermi level, as most spectra are, the line would lie higher by up to that top's real distance from the conduction band. The top is r²SCAN's, whose error differs between kinds of state, so a small shift between two crystals with unlike tops may be the functional's.", "A positive shift is a higher binding energy than the reference's. The initial-state part is from the level's depth in the ground state, and the screening part is positive where the hole is screened less well than in the reference. Satellites, vibrations and surfaces are left out.", "The level's depth is from the crystal's own cell, and the screening part from two runs of the supercell with the same settings, with the hole and without. There the hole's atom is a species of its own, and the others may have softer PAW files.", "The reference was calculated at its measured structure.", "The remaining notes are on the crystal's structure and ground state.", "The gap in r²SCAN is typically 20 to 30% too narrow, by our tests."], "structure": {"cell": {"a": 5.525, "c": 10.435}, "sites": [["Mg", "2a", 0, 0, 0], ["Zn", "2c", 0, 0.5, 0.25], ["Si", "2b", 0, 0, 0.5], ["Si", "2d", 0, 0.5, 0.75], ["P", "8g", 0.2201, 0.2413, 0.6289]], "relaxed_in": "r²SCAN", "starting_structure": "a calculated one from the Open Quantum Materials Database"}, "values": {"binding_energy_from_the_valence_band_top_eV": 1021.1, "binding_energy_shift_eV": -0.7, "initial_state_part_eV": -1.38, "screening_part_eV": 0.68, "counted_from": "the valence band's top", "reference_counted_from": "the Fermi level"}, "ground_state": {"method": "r²SCAN", "program": "our DFT code", "energy_above_hull_meV_per_atom": 16, "magnetic_order": "none"}, "run_times": {"this_property": ["Our DFT code, r²SCAN DFPT permittivity and Born charges with their ground state (8 atoms, 128 k-points, 128-point k-mesh for the density and further k-points of its own for the field's response): 13 s on 16 vCPUs (AMD EPYC).", "pydefect, image-charge correction: 2 s on 4 vCPUs (AMD EPYC).", "Its runs, timed or not, include those on its reference."]}}